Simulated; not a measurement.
{"formula": "MgCd7O8", "space_group": "P3m1", "property": "spontaneous polarisation and its reversal", "method": {"name": "r²SCAN, by the Berry phase along a path from a relaxed non-polar structure, at 0 K", "program": "The DFT code, with our own scripts for that structure, the path, the branch and the barrier", "known_error": "In our tests on 22 ferroelectric phases, the polarisation at 0 K was typically 28% from the one measured at finite temperature and usually too high, by half or more in all five with barriers under 5 meV per atom. At worst it was 6.6 times the measured one in SrBi₂Ta₂O₉ and 3.5 times in Sn₂P₂S₆, or 1.9 and 2.3 times other published values, which we took up only after seeing those misses. No measurement tests the barrier or the field."}, "notes": ["The polarisation is the change from the reference, a non-polar structure halfway to the reversed crystal, on the one branch that the Berry phase follows over 7 points of a path from there to the crystal, which are interpolated and not relaxed. It is the charge that this route carries, and one that moves other atoms, or turns whole molecules, can give another size or the opposite sign.", "The reference was relaxed with its symmetry held, and is given with its own axes, origin and order of sites.", "The shifts of the crystal's sites run from the reference to the crystal, and are measured from the mean of the O atoms.", "The ideal field comes from the path's steepest slope of the energy against the polarisation, with the whole crystal turning over at once. Real crystals switch at far lower fields, by moving the walls between domains, if they don't break down first.", "References were sought only in the crystal's primitive cell. An antipolar order that needs a larger cell wasn't tried, and could lie far lower, even below the crystal.", "The remaining notes are on the crystal's structure and ground state.", "The gap of an oxide of Zn, Cd, In or tetravalent Sn in r²SCAN is often half the real one."], "caution": "Some of these results are doubtful; see the notes after them.", "values": {"spontaneous_polarisation_μC_per_cm2": 63.3, "switching_barrier_upper_bound_meV_per_atom": 24.2, "polar_well_depth_upper_bound_meV_per_atom": -12.2, "ideal_switching_field_upper_bound_MV_per_cm": 9.6, "its_components_along_the_axes_μC_per_cm2": {"c": 63.4}, "quanta_between_branches_μC_per_cm2": {"c": 35.8}, "shifts_along_the_polarisation_Å": {"Mg": 0.64, "Cd1": 0.59, "Cd2": 0.59, "Cd3": 0.63, "O1": -0.19, "O2": 0.01, "O3": 0.01, "O4": 0.05}, "reference_band_gap_eV": 0.25, "reference_energy_above_the_crystal_meV_per_atom": -12.2, "reference_structure": {"space_group": "P-6m2", "cell": {"a": 7.642, "c": 4.688}, "sites": [["Mg", "1a", 0, 0, 0], ["Cd", "1d", "1/3", "2/3", 0.5], ["Cd", "3j", 0.5024, 0.4976, 0], ["Cd", "3k", 0.8361, 0.1639, 0.5], ["O", "1b", 0, 0, 0.5], ["O", "1c", "1/3", "2/3", 0], ["O", "3j", 0.8457, 0.1543, 0], ["O", "3k", 0.5015, 0.4985, 0.5]]}}, "structure": {"cell": {"a": 7.184, "c": 5.597}, "sites": [["Mg", "1a", 0, 0, 0], ["Cd", "1b", "1/3", "2/3", 0.4919], ["Cd", "3d", 0.5026, 0.4974, 0.9916], ["Cd", "3d", 0.8376, 0.1624, 0.498], ["O", "1a", 0, 0, 0.3512], ["O", "1b", "1/3", "2/3", 0.8873], ["O", "3d", 0.5019, 0.4981, 0.3877], ["O", "3d", 0.8464, 0.1536, 0.8947]], "relaxed_in": "r²SCAN", "starting_structure": "a calculated one, made by putting other elements into a structure from the Materials Project or the Crystallography Open Database and relaxing it with the learned potential PET-OMat"}, "ground_state": {"method": "r²SCAN", "program": "dft", "energy_above_hull_meV_per_atom": 89, "magnetic_order": "none"}, "notes_on_the_results": {"notes": ["Those differ slightly, which adds to the error of any difference between the runs, and can by itself fail a check.", "Barrier to reversal: at most 24.2 meV per atom, which is the rise out of the reference, since that lies lower. The crystal needs only 12.0 meV per atom, or less, to fall into it, over a hump at 40% of the way. The points between the two are interpolated and not relaxed, and another route could be easier.", "The path has a gap at every point that was calculated.", "The search went on to far references, which take a large shear, or a shift of over 1.2 Å for some atom or 0.56 Å as a root mean square. Their paths' values are printed only for comparison, since a real crystal may well not switch by so long a route.", "A far one, in space group C2/m, lies 108 meV per atom above the crystal. Its unrelaxed path's barrier is 171 meV per atom, and it carries 27.5 μC/cm².", "A far one, in space group P-1, lies 117 meV per atom above the crystal. It gives no firm polarisation, since it has no gap, or one under 0.15 eV, in r²SCAN (whose gaps are usually too narrow). Followed across the little gap that is left, its path gives a polarisation of 63.3 μC/cm² along +c and a barrier of at most 238 meV per atom, which are too unsure to be given as values.", "The reference lies below the crystal, so the crystal is at best metastable."]}, "run_times": {"this_property": ["r²SCAN relaxation, 2 runs (16 atoms, 96 k-points): 19 s (2 steps) and 35 s (9 steps) on 4 vCPUs (Intel Xeon).", "r²SCAN relaxation, 4 runs (16 atoms): from 5 s (84 k-points, 2 steps) to 25 s (80 k-points, 10 steps) on 16 vCPUs, summing to 66 s.", "r²SCAN single point (16 atoms, 200 k-points): 21 s on 4 vCPUs (Intel Xeon).", "r²SCAN single point, 2 runs (16 atoms): 17 s (192 k-points) and 21 s (180 k-points) on 16 vCPUs (Intel Xeon).", "r²SCAN single point with band energies, 4 runs (16 atoms): from 8 s (112 k-points, bands at 29 k-points) to 41 s (112 k-points, bands at 287 k-points) on 16 vCPUs, summing to 82 s.", "r²SCAN single point with band energies, 2 runs (16 atoms): 18 s (112 k-points, bands at 12 k-points) and 20 s (96 k-points, bands at 10 k-points) on 4 vCPUs (Intel Xeon).", "r²SCAN single point with Berry-phase polarisation, 15 runs (16 atoms): from 19 s (175 k-points) to 81 s (150 k-points) on 4 vCPUs (Intel Xeon), summing to 11 min.", "r²SCAN single point with Berry-phase polarisation, 10 runs (16 atoms): from 14 s (150 k-points) to 29 s (175 k-points) on 16 vCPUs, summing to 3.5 min.", "The learned potential PET-OMat, screening of polarisation-switching paths (16 atoms, 2 paths): 13 s on 4 vCPUs (AMD EPYC).", "r²SCAN single point with Berry-phase polarisation, 2 runs (16 atoms, 175 k-points): 66 s to 2.0 min each on 16 vCPUs.", "Together these used 3.5 vCPU-hours."]}}